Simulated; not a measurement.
{"formula": "La3CI5", "space_group": "P-1", "property": "orbital make-up of the electronic states", "method": {"name": "r²SCAN+rVV10, with Löwdin's projections of the states", "program": "our DFT code", "known_error": "In our tests on 61 crystals, our DFT code and VASP agreed within 0.05 eV on a centre and 1 point on a share nine times in ten, but another choice of orbitals often changes a share by 10 to 60% of itself, and typically moves a centre by 0.1 eV, or by 0.3 for an early metal's d and 0.7 for a metal's p."}, "notes": ["Our DFT code projects the states on free atoms' orbitals, made orthogonal by Löwdin's method, and our own script averages over energy, so counts and shares are approximate.", "A shell's centre is the mean energy of the middle 80% of its filled states, over all its element's atoms, and its marks are the means around their 10% and 90% points. Its count includes its share of the bonds, so a formally empty shell has one too.", "Energies are from the valence-band top, and states are counted down to −12 eV, or −17 for La 5d, C 2p and I 5p. A shell may have gaps between its marks, so its centre is a mean and needn't be a level. Weight in a distant band can pull a mark far out, and the centre too.", "The shares of the highest filled and the lowest empty state are means over any states that are degenerate with them. Those within 0.3 eV can differ, since a flatter band nearby can outweigh that state.", "The rest of the states lies in shells that aren't named, such as most elements' outer s, or in no orbital, as between the atoms. Most metals' empty p shells aren't projected on, so their neighbours' counts and shares take in part of that weight.", "The d shell of La is wide enough to take in part of the neighbours' states, so its weight in the filled states can be too high.", "The f shell of La is empty in the free atom, so its count is mixed in from other states, and its weight in the filled states depends much on the projection.", "r²SCAN puts the empty f levels of La too low, so their share of the lowest empty states can be too high.", "These states are calculated without spin–orbit coupling, which would split I 5p."], "caution": "The crystal's structure or ground state is in some doubt; see the notes after the results.", "structure": {"cell": {"a": 7.971, "b": 9.7, "c": 9.773, "alpha": 107.71, "beta": 97.35, "gamma": 105.31}, "sites": [["La", "2i", 0.0271, 0.2252, 0.4204], ["La", "2i", 0.1072, 0.5389, 0.2705], ["La", "2i", 0.3842, 0.641, 0.6865], ["C", "2i", 0.0882, 0.5312, 0.5419], ["I", "2i", 0.0921, 0.8743, 0.3134], ["I", "2i", 0.1783, 0.2213, 0.1307], ["I", "2i", 0.2665, 0.5874, 0.9712], ["I", "2i", 0.3604, 0.9731, 0.782], ["I", "2i", 0.4531, 0.3042, 0.5943]], "relaxed_in": "r²SCAN+rVV10", "starting_structure": "a calculated one from the Materials Project"}, "values": {"filled_shells": {"La 5d": {"electrons_per_atom": 2.0, "centre_eV": null, "lower_mark_eV": null, "upper_mark_eV": -0.4}, "La 4f": {"electrons_per_atom": 0.2, "centre_eV": -3.11, "lower_mark_eV": -5.1, "upper_mark_eV": -1.1}, "C 2p": {"electrons_per_atom": 3.0, "centre_eV": null, "lower_mark_eV": null, "upper_mark_eV": -1.4}, "I 5p": {"electrons_per_atom": 5.2, "centre_eV": -4.15, "lower_mark_eV": -5.2, "upper_mark_eV": -3.2}}, "shares_within_0.3_eV_of_the_valence_band_top_percent": {"La 5d": 91, "La 4f": 3, "I 5p": 3, "the rest": 3}, "shares_within_0.3_eV_of_the_conduction_band_bottom_percent": {"La 5d": 62, "La 4f": 19, "I 5p": 13, "the rest": 6}, "shares_of_the_highest_filled_state_percent": {"La 5d": 89, "La 4f": 6, "I 5p": 2, "the rest": 3}, "shares_of_the_lowest_empty_state_percent": {"La 5d": 67, "I 5p": 14, "La 4f": 13, "the rest": 6}}, "ground_state": {"method": "r²SCAN+rVV10", "program": "our DFT code", "energy_above_hull_meV_per_atom": 2, "magnetic_order": "none"}, "notes_on_the_results": {"notes": ["Part of La 5d lies far down, among the s bands, which pull its lower mark down to −9.5 eV, and can pull its centre too, which comes out at −3.48 eV, so neither is given as a value.", "Part of C 2p lies far down, among the s bands, which pull its lower mark down to −8.4 eV, and can pull its centre too, which comes out at −3.90 eV, so neither is given as a value.", "The remaining notes are on the crystal's structure and ground state.", "In r²SCAN+rVV10, a gap as narrow as this crystal's is often half the real one, or less."]}, "run_times": {"this_property": ["Our DFT code, r²SCAN+rVV10 single point with density of states (18 atoms, 4×4×4 k-mesh, 336-point k-mesh for the density of states): 2.4 min on 16 vCPUs (AMD EPYC)."]}}